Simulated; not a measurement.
{"formula": "NaN3", "space_group": "C2/m", "property": "elastic stiffness", "method": {"name": "r²SCAN, from the stresses under strains of about 1% with the atoms relaxed, at 0 K", "program": "dft", "known_error": "In our tests of r²SCAN on semiconductors and insulators without moments, the bulk modulus was typically 6% from the measured one (167 crystals), and the shear modulus 4%, mostly too high (57)."}, "notes": ["The constants are the independent ones, in Voigt's notation, with x along a and y in the plane of a and b.", "The first three moduli are a polycrystal's, as Hill's means of Reuss's and Voigt's bounds, and they give the sound speeds and the Debye temperature. The hydrostatic bulk modulus is a single crystal's, in the limit of zero pressure. The minimum conductivity is Cahill's estimate of what vibrations alone would carry in the same solid fully disordered, at high temperature, and isn't the crystal's.", "An elastically stable crystal can still have unstable vibrations.", "The remaining notes are on the crystal's structure and ground state.", "r²SCAN makes azides too stable beside N₂. So an azide can seem stable though the real one would release energy by giving off N₂.", "The gap in r²SCAN is typically 20 to 30% too narrow, by our tests."], "caution": "Some of these results are doubtful; see the notes after them.", "structure": {"cell": {"a": 6.126, "b": 3.651, "c": 5.2, "beta": 105.74}, "sites": [["Na", "2a", 0, 0, 0], ["N", "2d", 0, 0.5, 0.5], ["N", "4i", 0.3941, 0, 0.2753]], "relaxed_in": "r²SCAN", "starting_structure": "a calculated one from the Materials Project"}, "values": {"bulk_modulus_GPa": 26.2, "shear_modulus_GPa": 10.2, "young_modulus_GPa": 27.2, "poisson_ratio": 0.33, "elastically_stable": true, "elastic_constants_GPa": {"C11": 46.9, "C12": 12.7, "C13": 26.0, "C22": 36.3, "C23": 17.3, "C33": 92.9, "C44": 2.4, "C55": 16.0, "C66": 12.2, "C15": 15.8, "C25": 0.2, "C35": 21.6, "C46": -0.2}, "density_g_per_cm3": 1.93, "hydrostatic_bulk_modulus_GPa": 20.4, "bulk_modulus_bounds_GPa": [20.4, 32.0], "shear_modulus_bounds_GPa": [6.4, 14.1], "universal_anisotropy_index": 6.7, "bulk_over_shear_modulus": 2.56, "young_moduli_along_x_y_z_GPa": [27.0, 27.7, 55.7], "linear_compressibilities_along_x_y_z_per_TPa": [24.7, 14.3, 10.1], "longitudinal_sound_speed_km_per_s": 4.54, "transverse_sound_speed_km_per_s": 2.3, "mean_sound_speed_km_per_s": 2.58, "debye_temperature_K": 319, "minimum_lattice_thermal_conductivity_W_per_m_K": 0.88}, "measured": ["Measured: bulk modulus 17.56 GPa (equation of state).", "Measured on NaN3 (F5_1, trigonal, R-3m): density 1.846 g/cm³.", "Measured on NaN3 (hexagonal, R-3m): density 1.846 g/cm³ (293 K)."], "ground_state": {"method": "r²SCAN", "program": "dft", "energy_above_hull_meV_per_atom": 0, "magnetic_order": "none"}, "notes_on_the_results": {"notes": ["The crystal is so anisotropic that its polycrystal's moduli are only a rough guide."]}, "run_times": {"this_property": ["r²SCAN relaxation in a fixed cell for the elastic constants, 9 runs (4 atoms, 320 k-points): from 7 s (1 step) to 15 s (4 steps) on 4 vCPUs (AMD EPYC), summing to 1.8 min."]}}